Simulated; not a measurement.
{"material": "amorphous Sn₃₁Zn₃₀Si₂₄Ga₁₅ oxide", "nominal_atomic_percent": {"Ga": 5.71, "O": 61.9, "Si": 9.14, "Sn": 11.81, "Zn": 11.43}, "how_its_cells_were_made": "The learned potential PET-MAD-S 1.6 cooled 6 melts of about 102 atoms (starting temperature 3300 to 4300 K) at 73 to 94 K/ps, with its pressure corrected to DFT's, to 45% of their starting temperature, and then to 300 K in a few ps. VASP, in r²SCAN+rVV10 without spin, then relaxed each glass's atoms and volume at 0 K. Springs kept the hot anions from pairing. So fast a quench leaves more disorder than a real glass has, and the composition may really crystallise or unmix.", "cell": "Number 2 of 6. One cell's values scatter about the glass's.", "atoms_in_the_cell": {"Ga": 6, "O": 63, "Si": 9, "Sn": 12, "Zn": 12}, "structure": {"method": "A learned potential's quench, last relaxed in r²SCAN+rVV10 by our DFT code.", "cubic_cell_side_angstrom": 10.818, "positions_angstrom": {"Ga": [[8.01, 5.58, 0.7], [8.8, 2.03, 6.13], [6.37, 0.36, 7.39], [6.86, 8.57, 2.97], [9.43, 1.75, 3.4], [4.5, 9.73, 4.61]], "O": [[0.25, 0.89, 3.88], [4.02, 0.15, 3.03], [5.25, 2.78, 1.86], [8.02, 9.43, 1.74], [1.6, 10.04, 1.74], [5.84, 0.43, 9.08], [2.49, 7.31, 3.72], [4.95, 10.7, 6.29], [4.68, 7.96, 5.21], [6.03, 4.84, 6.24], [0.33, 4.89, 6.06], [1.98, 0.39, 7.37], [6.58, 6.6, 8.1], [3.75, 6.98, 10.36], [9.97, 3.03, 2.13], [5.26, 4.88, 3.55], [0.7, 4.74, 3.43], [3.03, 3.6, 10.25], [3.23, 5.33, 5.4], [8.53, 0.58, 5.01], [1.79, 8.82, 9.74], [8.89, 3.09, 4.65], [9.74, 7.68, 8.47], [2.56, 10.41, 4.91], [8.89, 4.39, 7.39], [0.83, 4.22, 0.72], [3.78, 8.36, 8.07], [7.8, 1.34, 2.54], [7.66, 9.88, 7.02], [9.99, 0.57, 0.9], [1.36, 1.43, 10.33], [1.37, 6.84, 1.1], [3.85, 1.19, 10.54], [5.29, 7.87, 2.31], [1.67, 7.31, 6.51], [6.2, 4.03, 8.83], [1.05, 5.9, 9.33], [8.06, 9.82, 10.08], [2.36, 2.21, 1.76], [7.84, 6.95, 3.24], [4.18, 5.52, 7.99], [10.11, 9.67, 6.39], [4.31, 2.71, 6.94], [8.38, 8.86, 4.61], [5.99, 0.27, 0.9], [6.18, 10.07, 3.85], [8.03, 2.36, 10.69], [10.47, 7.27, 4.1], [4.36, 9.45, 10.43], [8.64, 6.51, 5.82], [5.49, 2.09, 4.66], [1.67, 3.18, 7.73], [7.62, 1.83, 7.51], [10.15, 2.89, 9.15], [8.63, 5.18, 9.79], [2.6, 2.34, 4.75], [10.59, 10.65, 9.05], [7.54, 7.33, 0.2], [10.05, 8.47, 0.3], [10.59, 1.79, 6.52], [9.63, 5.6, 1.54], [3.81, 5.15, 1.55], [6.3, 5.15, 1.08]], "Si": [[3.4, 8.42, 9.63], [5.16, 4.36, 1.99], [5.79, 5.19, 7.8], [10.74, 4.47, 2.06], [8.67, 9.97, 5.72], [8.42, 8.67, 0.37], [5.02, 0.12, 10.4], [2.68, 2.17, 0.2], [8.9, 7.32, 4.4]], "Sn": [[5.79, 1.15, 2.93], [0.53, 10.15, 0.03], [2.4, 5.45, 0.16], [0.65, 1.52, 8.34], [8.07, 3.28, 8.97], [1.24, 6.2, 4.77], [3.65, 7.01, 6.63], [3.39, 1.11, 6.2], [8.49, 6.3, 7.93], [2.13, 0.8, 3.14], [4.68, 3.82, 5.19], [7.99, 0.56, 0.68]], "Zn": [[0.3, 4.52, 8.16], [9.15, 9.59, 8.37], [9.27, 4.73, 5.41], [4.35, 6.7, 3.56], [1.76, 8.24, 2.29], [3.44, 3.67, 8.35], [10.33, 2.47, 0.26], [1.09, 3.15, 5.68], [0.71, 10.68, 5.69], [5.38, 6.98, 0.65], [0.89, 7.65, 8.25], [10.62, 6.61, 10.81]]}}, "density": {"method": "The volume that VASP's r²SCAN+rVV10 gave after the learned potential's quench.", "known_error": "It was 4% from the measured density (root mean square) in 45 oxide glasses and dense films.", "g_per_cm3": 5.1}, "thermal_conductivity": {"method": "Calculated by the harmonic theory of Allen and Feldman, in r²SCAN+rVV10 without spin, by our plane-wave PAW DFT code. That relaxed the cell's atoms again at its volume, to 0.003 eV/Å, and found its force constants by perturbation theory, at 500 eV and Γ. They were interpolated to 4×4×4 wavevectors, with the long-ranged forces of the Born charges. A mode's diffusivity sums its couplings to the others by the heat flux, and we gave that sum's delta function a Gaussian's standard deviation of 1.1 meV, which is four spacings of the lower half of the modes. The modes have Bose–Einstein statistics, and the structure is frozen at every temperature. Anharmonicity, the long free paths of sound waves, any electrons' heat and a film's interfaces are left out.", "known_error": "It usually reads low, and it failed its check on films. For about 55 bulk oxide glasses at room temperature, it gave a median 0.8 of the measured value, and 0.65 to 1.1 for eight in ten. About a quarter of those were measured as diffusivities, which we multiplied by our own heat capacities. For 19 oxide and nitride films the median was 0.8 too, but that range was 0.5 to 1.6, and it predicted the changes between one laboratory's films no better than assuming none. In–Zn and In–Ga–Zn oxides read 0.45 to 0.75, and no oxide of Hf or Zr could be checked. Other temperatures are nearly unchecked, and the cold values can be much lower still, as Si₃N₄'s was at 100 K.", "at_300_k_w_per_m_k": 0.688, "along_x_y_and_z_at_300_k_w_per_m_k": [0.689, 0.71, 0.664], "by_temperature_w_per_m_k": {"100 K": 0.397, "150 K": 0.518, "200 K": 0.597, "250 K": 0.65, "300 K": 0.688, "400 K": 0.735, "500 K": 0.761, "600 K": 0.778}}, "dielectric_response": {"method": "Perturbation theory in r²SCAN+rVV10 by our DFT code, on a shifted 2×2×2 mesh, with the ions' part from the harmonic modes at Γ. One soft mode can dominate that part in a cell.", "known_error": "These weren't themselves checked against measurements. In 356 oxide cells both constants were a median 2% above those of a method in VASP, whose static constant erred by about 25% against measured oxides. That one was 1.6 to 1.8 times too high for five of nine films with much La or Zr, and only 0.4 to 0.6 of the four highest measured constants, those of Nb₂O₅, SrTa₂O₆, LaLuO₃ and a bismuth borate.", "electronic_dielectric_constant": 3.49, "static_dielectric_constant": 10.7, "mean_born_charges_e": {"Ga": 3.07, "O": -1.92, "Si": 3.31, "Sn": 3.91, "Zn": 2.12}}, "run_times": ["r²SCAN+rVV10 relaxation, perturbation theory with a field and Allen–Feldman sums in our DFT code (102 atoms): 533 s on 16 vCPUs (AMD EPYC)."]}